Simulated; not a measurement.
{"formula": "CaAg2Ga3", "space_group": "P6/mmm", "property": "relaxed structure and formation energy", "method": {"name": "r²SCAN", "program": "dft", "known_error": "On alloys and other crystals with few anions or none in our tests, it missed measured formation enthalpies by 0.05 eV per atom and volumes by 1.5% on average. Its competing phases and elements may have used any of our builds. Put on one zero, their energies agreed within 0.13 meV per atom in nine of ten, but about one magnetic run in fifty ended in another state."}, "notes": ["A learned potential took the relaxation's first steps, and DFT finished it. No distortion of lower symmetry was looked for, except any that an order of spins or orbitals brings, so the crystal may be unstable against one.", "The hull is built from a list of measured and predicted phases of these elements, in the same method. Most of those were relaxed by a learned potential and then loosely by DFT, which in a few left the potential's cell as it was.", "In our tests the cohesive energies of 22 transition metals missed by 0.4 eV per atom on average, and a compound carries its elements' errors in proportion.", "The states at the Fermi level are averaged over about 0.1 eV.", "The formation energy is relative to fcc Ca, fcc Ag and α-Ga.", "Our list of phases has no other structure of this formula, so none was compared."], "values": {"formation_energy_eV_per_atom": -0.275, "energy_above_hull_meV_per_atom": 63, "cohesive_energy_eV_per_atom": 3.0, "band_gap_eV": 0.0, "states_at_fermi_level_per_eV_per_atom": 0.27, "unenhanced_sommerfeld_coefficient_mJ_per_K2_per_mol_of_atoms": 0.63, "density_g_per_cm3": 6.72, "volume_Å3_per_atom": 19.14, "magnetic_order": "none", "dimensions_of_bonding": 3, "is_polar": false, "nearest_neighbours_Å": {"Ag–Ga": 2.72, "Ca–Ag": 3.16}, "neighbours": {"Ca": "6 Ag at 3.16 Å and 12 Ga at 3.52 Å", "Ag": "6 Ga at 2.72 Å, 3 Ca at 3.16 Å and 3 Ag at 3.16 Å", "Ga": "4 Ag at 2.72 Å, 4 Ga at 2.74 Å and 4 Ca at 3.52 Å [distorted icosahedron]"}, "lowest_mixture_of_other_formulas": [{"formula": "Ca3Ag3Ga8", "space_group": "Immm", "share_of_atoms": 0.467, "formation_energy_eV_per_atom": -0.429, "structure_is_from": "OQMD"}, {"formula": "Ca2AgGa7", "space_group": "P-4m2", "share_of_atoms": 0.333, "formation_energy_eV_per_atom": -0.415, "structure_is_from": "the Materials Project"}, {"formula": "Ag", "share_of_atoms": 0.2}], "energy_above_that_mixture_meV_per_atom": 63}, "structure": {"cell": {"a": 5.471, "c": 4.43}, "sites": [["Ca", "1a", 0, 0, 0], ["Ag", "2c", "1/3", "2/3", 0], ["Ga", "3g", 0.5, 0, 0.5]], "relaxed_in": "r²SCAN", "before_relaxation": {"source": "a calculated one from the Alexandria database", "space_group": "P6/mmm", "cell": {"a": 5.544, "c": 4.461}, "sites": [["Ca", "1a", 0, 0, 0], ["Ag", "2c", "1/3", "2/3", 0], ["Ga", "3g", 0.5, 0, 0.5]]}}, "notes_on_the_results": {"notes": ["No lower state came from starting with parallel spins."]}, "run_times": {"relaxation_and_ground_state": ["The learned potential PET-MAD, first guess at the structure, which DFT may not use (6 atoms): 13 s on 4 vCPUs (AMD EPYC).", "r²SCAN single point, 5 runs (6 atoms): from 6 s (392 k-points, light settings) to 10 s (392 k-points, spin-polarised, light settings) on 4 vCPUs (AMD EPYC), summing to 43 s.", "r²SCAN relaxation (6 atoms, 441 k-points, 4 steps): 11 s on 4 vCPUs (AMD EPYC).", "r²SCAN single point with band energies (6 atoms, 441 k-points, bands at 166 k-points): 10 s on 4 vCPUs (AMD EPYC).", "Together these used 5.1 vCPU-minutes."]}}